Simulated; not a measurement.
{"formula": "V6GeSb", "space_group": "Pm-3", "property": "surface energy and work function", "of": {"face": "(1 0 0)", "terminations": ["V, with V2Ge at 1.16 Å beneath it as cut", "V2Sb, with V at 1.25 Å beneath it as cut"]}, "method": {"name": "r²SCAN on a slab", "program": "dft", "known_error": "In our r²SCAN tests, work functions were 0.2 eV too low on average and up to 0.7 (37 faces of 16 crystals), and five elements' mean surface energies within 21% of measurement; compounds' are untested."}, "notes": ["The surface stress is rough: in our test on one face of a metal, it went from 0.8 to 1.9 N/m with the mesh and the thickness.", "The cut breaks 38.6 V–V (2.50 to 2.96 Å), 17.2 V–Sb (2.72 Å) and 8.6 V–Ge (2.68 Å) bonds per nm², for the two new faces together.", "The slab's two sides differ, so its energy and stress are their means, and any pair of numbers is in the order of the terminations.", "The slab is bare and stoichiometric. A learned potential (PET-OMat) chose its cut and starting positions, from which r²SCAN relaxed it, with its middle held. A reconstruction may have been missed, and no other thickness was tried.", "The values leave out spin–orbit coupling."], "values": {"mean_surface_energy_J_per_m2": 2.22, "work_function_eV": [3.75, 4.11], "mean_tensile_surface_stress_averaged_over_directions_N_per_m": 2.8, "outer_atoms_move_out_from_slab_middle_A": [{"V": -0.08}, {"V": -0.3, "Sb": 0.32}]}, "structure": {"cell": {"a": 4.826}, "sites": [["V", "6f", 0.2405, 0, 0.5], ["Ge", "1a", 0, 0, 0], ["Sb", "1b", 0.5, 0.5, 0.5]], "relaxed_in": "r²SCAN", "starting_structure": "a calculated one, made by putting other elements into a structure from the Materials Project or the Crystallography Open Database and relaxing it with the learned potential PET-OMat", "slab": {"atoms": 24, "thickness_A": 14.5, "surface_cell": {"a": 4.83, "b": 4.83, "gamma": 90.0}}}, "ground_state": {"method": "r²SCAN", "program": "dft", "energy_above_hull_meV_per_atom": 16, "magnetic_order": "none"}, "notes_on_the_results": {"notes": ["Another cut of this face gives 2.29 J/m², as the mean of its two sides."]}, "run_times": {"this_property": ["The learned potential PET-OMat, first guess at the structure, which DFT may not use (8 atoms): 10 s on 4 vCPUs (Intel Xeon).", "The learned potential PET-OMat, screening and relaxations of candidate slabs, 3 runs (at most 112 atoms): from 49 s (1 face) to 2.2 min (9 faces) on 16 vCPUs, summing to 3.9 min.", "r²SCAN relaxation in a fixed cell, 7 runs (cell with vacuum): from 36 s (32 atoms, 36 k-points, 5 steps) to 4.1 min (64 atoms, 24 k-points, 7 steps) on 16 vCPUs (AMD EPYC), summing to 14 min.", "r²SCAN single point, 11 runs: from 18 s (16 atoms, 896 k-points) to 1.8 min (64 atoms, 48 k-points, cell with vacuum) on 16 vCPUs, summing to 11 min.", "r²SCAN single point, 3 runs (8 atoms): from 38 s (1,536 k-points) to 72 s (1,824 k-points) on 4 vCPUs (Intel Xeon), summing to 2.7 min.", "Together these used 7.7 vCPU-hours.", "These runs were for 7 cuts of its faces together."]}}